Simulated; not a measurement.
{"formula": "B4C", "space_group": "R-3m", "property": "relaxed structure and ground state", "method": {"name": "SCAN", "program": "VASP 6.6.1", "in_general": "The crystal is relaxed with density functional theory in VASP, a plane-wave PAW code, using SCAN, a meta-GGA functional, with spin. DFT starts from a learned potential's guess (PET-MAD or PET-OMat) where that lies near the starting structure, and from the starting structure too where the guess goes far. A few collinear magnetic orders are tried wherever a moment survives, and the relaxation keeps the starting symmetry unless such an order lowers it. All this is at 0 K, for perfectly ordered crystals, without zero-point energy, spin–orbit coupling, a Hubbard U or long-range dispersion forces. VASP gives the energies, forces and stresses, and our own optimiser moves the atoms and the cell, with the stress corrected for the finite cutoff.", "caveats": ["This is the ideal B₁₂(CCC) structure that was first published. Real boron carbide has mostly B₁₁C icosahedra and C–B–C chains, and a model of that is calculated apart."]}, "structure": {"cell": {"a": 5.62, "c": 12.048}, "sites": [["B", "18h", 0.108, 0.892, 0.386], ["B", "18h", 0.166, 0.834, 0.1404], ["C", "3a", 0, 0, 0], ["C", "6c", 0, 0, 0.1099]], "relaxed_in": "SCAN", "starting_structure": "a calculated one from the Materials Project", "before_relaxation": {"space_group": "R-3m", "cell": {"a": 5.634, "c": 12.077}, "sites": [["B", "18h", 0.108, 0.892, 0.3861], ["B", "18h", 0.1659, 0.8341, 0.1405], ["C", "3a", 0, 0, 0], ["C", "6c", 0, 0, 0.1099]]}}, "values": {"volume_Å3_per_atom": 7.32, "density_g_per_cm3": 2.51, "formation_energy_eV_per_atom": -0.049, "band_gap_eV": 1.9, "least_direct_gap_eV": 1.94, "magnetic_order": "none"}, "notes_on_the_results": {"notes": ["Relaxed B₄C: space group R-3m, 15 atoms in the primitive cell, 7.32 Å³ per atom, 2.51 g/cm³", "Neighbours: B1 has 6 B at 1.71 to 1.82 Å. B2 has 1 C at 1.66 Å and 5 B (2 at 1.75, 2 at 1.78 and 1 at 1.79 Å). C1 has 2 C at 1.32 Å (180° apart). C2 has 1 C at 1.32 Å and 3 B at 1.66 Å.", "Formation energy: −0.049 eV per atom, from α-rhombohedral B (space group R-3m) and graphite (space group P6_3/mmc).", "Magnetism: no moments survive from a start with parallel spins.", "Band gap (SCAN): 1.90 eV, indirect, from a point near k = (0.33, 0, 0.29) to a point near k = (0.54, 0, 0.24). At their nearest, the two edges' k-points lie 0.27 Å⁻¹ apart. The least direct gap is 1.94 eV, at the zone-boundary point k = (0.5, 0, 0.5). Here k is in the reciprocal axes of the conventional cell."]}, "run_times": {"this_calculation": ["The learned potential PET-MAD, first guess at the structure, which DFT may not use (15 atoms): 11 s on 4 vCPUs (AMD EPYC).", "VASP, SCAN single point, 2 runs (15 atoms): 48 s (50 k-points, spin-polarised, light settings) and 90 s (243 k-points) on 4 vCPUs.", "The learned potential PET-OMat, finite-difference Hessian to precondition DFT's relaxation (15 atoms): 10 s on 4 vCPUs (AMD EPYC).", "VASP, SCAN relaxation (15 atoms, 50 k-points, 3 steps): 2.5 min on 4 vCPUs (AMD EPYC).", "VASP, SCAN single point with band energies (15 atoms, 80 k-points, bands at 114 k-points): 3.5 min on 4 vCPUs (Intel Xeon).", "Together these used 35 vCPU-minutes."]}}